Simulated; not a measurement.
{"formula": "TaRuRhZn", "space_group": "F-43m", "property": "orbital make-up of the electronic states", "method": {"name": "r²SCAN, with Löwdin's projections of the states", "program": "our DFT code", "known_error": "In our tests on 61 crystals, our DFT code and VASP agreed within 0.05 eV on a centre and 1 point on a share nine times in ten, but another choice of orbitals often changes a share by 10 to 60% of itself, and typically moves a centre by 0.1 eV, or by 0.3 for an early metal's d and 0.7 for a metal's p."}, "notes": ["Our DFT code projects the states on free atoms' orbitals, made orthogonal by Löwdin's method, and our own script averages over energy, so counts and shares are approximate.", "A shell's centre is the mean energy of the middle 80% of its filled states, over all its element's atoms, and its marks are the means around their 10% and 90% points. Its count includes its share of the bonds, so a formally empty shell has one too.", "In our tests against measurement (in arXiv:1505.05245 and arXiv:2007.11150), r²SCAN put the d states of Zn and Cd 1.6 to 3.2 eV too high.", "Energies are from the Fermi level, and states are counted down to −12 eV, or −17 for Ta 5d and Zn 3d. A shell may have gaps between its marks, so its centre is a mean and needn't be a level. Weight in a distant band can pull a mark far out, and the centre too.", "Densities of states are of both spins, and are converged to about 5%, except beside narrow peaks and in dips. Those at the Fermi level are averaged over about 0.1 eV, so beside a steep edge they take in its tail.", "The rest of the states lies in shells that aren't named, such as most elements' outer s, or in no orbital, as between the atoms. Most metals' empty p shells aren't projected on, so their neighbours' counts and shares take in part of that weight.", "These states are calculated without spin–orbit coupling, which would split Ta 5d."], "structure": {"cell": {"a": 6.139}, "sites": [["Ta", "4a", 0, 0, 0], ["Ru", "4c", 0.25, 0.25, 0.25], ["Rh", "4d", 0.75, 0.75, 0.75], ["Zn", "4b", 0.5, 0.5, 0.5]], "relaxed_in": "r²SCAN", "starting_structure": "a calculated one from the Alexandria database"}, "values": {"filled_shells": {"Ta 5d": {"electrons_per_atom": 3.8, "centre_eV": -3.61, "lower_mark_eV": -6.1, "upper_mark_eV": -1.4}, "Ru 4d": {"electrons_per_atom": 7.6, "centre_eV": -2.86, "lower_mark_eV": -5.3, "upper_mark_eV": -1.4}, "Rh 4d": {"electrons_per_atom": 8.3, "centre_eV": -3.58, "lower_mark_eV": -5.5, "upper_mark_eV": -1.7}, "Zn 3d": {"electrons_per_atom": 9.9, "centre_eV": -7.48, "lower_mark_eV": -7.6, "upper_mark_eV": -6.6}}, "states_at_the_fermi_level_per_eV_per_atom": 0.083, "mean_states_per_eV_per_atom_in_ranges_from_the_fermi_level": {"−1.5 to 0 eV": 0.46, "−0.3 to 0 eV": 0.053, "0 to 0.3 eV": 0.18, "0 to 1.5 eV": 0.68}, "shares_at_the_fermi_level_percent": {"Ru 4d": 41, "Rh 4d": 33, "Ta 5d": 19, "Zn 3d": 1, "the rest": 7}, "states_at_the_fermi_level_per_eV_per_atom_of_its_element": {"Ta 5d": 0.063, "Ru 4d": 0.14, "Rh 4d": 0.11, "Zn 3d": 0.002}}, "ground_state": {"method": "r²SCAN", "program": "our DFT code", "energy_above_hull_meV_per_atom": 0, "magnetic_order": "none"}, "notes_on_the_results": {"notes": ["Within 1.5 eV of the Fermi level the density of states, per eV and atom and averaged over about 0.1 eV, is highest (1.40) at −1.40 eV. Within 1.5 eV of the Fermi level it is lowest (0.047) at −0.15 eV."]}, "run_times": {"this_property": ["Our DFT code, r²SCAN single point with density of states (4 atoms, 10×10×10 k-mesh, 19×19×19 k-mesh for the density of states): 30 s on 4 vCPUs (AMD EPYC)."]}}